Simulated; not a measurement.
{"formula": "Tl2Mn3Cl8", "space_group": "C2/m", "property": "refractive index and optical absorption", "method": {"name": "r²SCAN+U+rVV10 by independent particles, moved to HSE06's gap, without excitons, local fields, phonons or spin–orbit coupling", "program": "dft", "known_error": "We have no test on magnets, and in our tests on 54 other crystals with direct gaps over 1.2 eV, it missed the refractive index measured below the gap by 3% on average."}, "notes": ["In a magnet one shift for all transitions is crude, and those within an ion's own shell, which colour many such crystals, are missing. Its magnetic order, with its orbitals, has less symmetry than the given structure, and so adds to any difference between polarisations. Domains, or warmth, would average that part out. If p, d or f levels of Tl form a band edge, spin–orbit coupling mixes them, which can brighten a weak or forbidden transition, though not one that parity forbids.", "Spin–orbit coupling, which is left out, narrows the band gap by an estimated 0.27 eV, and may move the onsets by as much.", "The onsets share the error of HSE06's gap. In our tests on 44 magnetic insulators of 3d metals, HSE06 missed the measured gap, mostly an edge of absorption, by 0.7 eV on average, and was usually too wide.", "The remaining notes are on the crystal's structure and ground state.", "In our tests on five chlorides and bromides, the gap in r²SCAN with a U was up to 1.5 eV too narrow.", "With spin–orbit coupling a gap in r²SCAN+U+rVV10 is usually too narrow, so it needn't be nearer the real one than the gap without.", "r²SCAN+U+rVV10 can choose the wrong magnetic order, or give one to a crystal that really has none."], "values": {"refractive_index_at_long_wavelengths": 1.85, "electronic_permittivity": 3.42, "refractive_index_at_589_nm": 1.89, "refractive_index_at_589_nm_by_polarisation": {"along b": 1.87, "at 3° from c": 1.87, "nearly perpendicular to the bc plane": 1.93}, "birefringence_at_long_wavelengths": 0.051, "birefringence_at_589_nm": 0.058, "abbe_number": 29, "onset_of_direct_absorption_at_1_per_μm_eV": 4.9, "onset_above_band_gap_eV": 0.14, "onset_of_direct_absorption_at_10_per_μm_eV": 5.19, "direct_absorption_at_589_nm_per_μm": 0, "efficiency_of_an_ideal_solar_cell_0.5_μm_thick_by_direct_absorption_percent": 0.0}, "structure": {"cell": {"a": 15.258, "b": 7.496, "c": 6.521, "beta": 107.13}, "sites": [["Tl", "4i", 0.2649, 0, 0.8342], ["Mn", "2a", 0, 0, 0], ["Mn", "4h", 0, 0.2605, 0.5], ["Cl", "4i", 0.0962, 0, 0.3976], ["Cl", "4i", 0.394, 0, 0.5497], ["Cl", "8j", 0.0938, 0.2355, 0.8888]], "relaxed_in": "r²SCAN+U+rVV10 (U = 1.7 eV on Mn)", "starting_structure": "a calculated one from the Alexandria database"}, "ground_state": {"method": "r²SCAN+U+rVV10", "program": "dft", "energy_above_hull_meV_per_atom": 40, "magnetic_order": "antiferromagnetic"}, "notes_on_the_results": {"notes": ["Every transition is moved up by 0.75 eV, which makes the least direct gap 4.82 eV, as in HSE06. The band gap in HSE06 is 4.75 eV, and without phonons nothing is absorbed between the two.", "The transition across r²SCAN+U+rVV10's least direct gap is forbidden or nearly so: its Kane energy 2|p|²/m is under 0.01 eV. The first transition at that point whose mean Kane energy is 1 eV or more lies 1.13 eV higher.", "The polarisations' onsets lie close together: their spread, from where one reaches 1 per μm to where all do, is 0.05 eV.", "Up to 12 eV, the mean ε₂, smoothed by 0.1 eV, has peaks of 4.7 at 7.1 eV and 3.3 at 10.9 eV."]}, "run_times": {"this_property": ["HSE06 single point with band energies (26 atoms, 12 k-points, bands at 9 k-points, spin-polarised): 71 s on 32 vCPUs (Intel Xeon).", "r²SCAN+U+rVV10 single point with independent-particle optics (26 atoms, 64 k-points, 284 bands, k·p interpolation between the k-points, spin-polarised): 5.8 min on 16 vCPUs (Intel Xeon).", "r²SCAN+U+rVV10 single point with independent-particle optics (26 atoms, 64 k-points, 1 k-point for the optics, 92 empty bands, spin-polarised): 2.5 min on 16 vCPUs (Intel Xeon).", "Together these used 2.9 vCPU-hours."]}}